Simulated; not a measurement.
{"formula": "C9H6CrO3", "space_group": "P2_1/m", "property": "electric field gradients and quadrupole couplings", "method": {"name": "r²SCAN+rVV10", "program": "dft", "known_error": "In our tests on 74 crystals, 83 quadrupole couplings of various elements lay typically 10% from the measured ones, and within 25% four times in five, though small ones can be far off."}, "notes": ["The gradients are for atoms at rest. Vzz is the tensor's principal value of largest size. A coupling is the size of eQVzz/h, for the isotope's tabulated quadrupole moment Q (Stone, IAEA, INDC(NDS)-0833, 2021). A site's number counts its element's sites in the structure's order.", "Our tests had no ²H. Where water or a CH₃, NH₃ or NH₄ group turns, a measured coupling is an average, and can be far smaller.", "The remaining notes are on the crystal's structure and ground state.", "In a crystal of molecules, the gap in r²SCAN+rVV10 was typically 35 to 45% narrower than by G₀W₀ in our tests."], "structure": {"cell": {"a": 5.878, "b": 10.782, "c": 6.422, "beta": 99.8}, "sites": [["Cr", "2e", 0.1669, 0.25, 0.4828], ["H", "4f", 0.1074, 0.0187, 0.7316], ["H", "4f", 0.2559, 0.6345, 0.3968], ["H", "4f", 0.4698, 0.1351, 0.8642], ["C", "2e", 0.944, 0.25, 0.2491], ["C", "4f", 0.099, 0.6843, 0.3358], ["C", "4f", 0.1053, 0.1192, 0.7369], ["C", "4f", 0.3115, 0.1851, 0.8108], ["C", "4f", 0.3252, 0.1347, 0.3592], ["O", "2e", 0.7957, 0.25, 0.1048], ["O", "4f", 0.4275, 0.0631, 0.2759]], "relaxed_in": "r²SCAN+rVV10", "starting_structure": "a measured one from the Crystallography Open Database"}, "values": {"sites": {"Cr": {"Vzz_1e21_V_per_m2": 3.43, "asymmetry": 0.06, "isotope": "53Cr", "quadrupole_coupling_size_MHz": 12.4, "highest_NQR_line_MHz": 6.22}, "H1": {"Vzz_1e21_V_per_m2": 2.84, "asymmetry": 0.05, "isotope": "2H", "quadrupole_coupling_size_MHz": 0.196, "highest_NQR_line_MHz": 0.15}, "H2": {"Vzz_1e21_V_per_m2": 2.86, "asymmetry": 0.05, "isotope": "2H", "quadrupole_coupling_size_MHz": 0.198, "highest_NQR_line_MHz": 0.151}, "H3": {"Vzz_1e21_V_per_m2": 2.87, "asymmetry": 0.04, "isotope": "2H", "quadrupole_coupling_size_MHz": 0.198, "highest_NQR_line_MHz": 0.151}, "C1": {"Vzz_1e21_V_per_m2": -6.25, "asymmetry": 0.08}, "C2": {"Vzz_1e21_V_per_m2": 3.13, "asymmetry": 0.15}, "C3": {"Vzz_1e21_V_per_m2": 3.12, "asymmetry": 0.09}, "C4": {"Vzz_1e21_V_per_m2": 3.35, "asymmetry": 0.21}, "C5": {"Vzz_1e21_V_per_m2": -6.21, "asymmetry": 0.06}, "O1": {"Vzz_1e21_V_per_m2": -0.79, "asymmetry": 0.51, "Vzz_axis": "along b", "isotope": "17O", "quadrupole_coupling_size_MHz": 0.489, "highest_NQR_line_MHz": 0.14}, "O2": {"Vzz_1e21_V_per_m2": -0.73, "asymmetry": 0.75, "Vzz_axis": "at 88° to its shortest bond (to C)", "isotope": "17O", "quadrupole_coupling_size_MHz": 0.452, "highest_NQR_line_MHz": 0.125}}}, "ground_state": {"method": "r²SCAN+rVV10", "program": "dft", "energy_above_hull_meV_per_atom": 354, "magnetic_order": "none"}, "notes_on_the_results": {"notes": ["By Löwdin's projections, O1's p orbital along the axis of Vzz holds 1.54 electrons, and the two across it 1.54 each on average; O2's p orbital along the axis of Vzz holds 1.54 electrons, and the two across it 1.54 each on average. These counts move charge from anions to cations, so they compare only between sites with like neighbours, and to about 0.03 electron. In our tests an imbalance of under 0.2 electron followed the gradient poorly."]}, "run_times": {"this_property": ["r²SCAN+rVV10 single point with electric field gradients (38 atoms, 108 k-points): 16 s on 16 vCPUs (AMD EPYC).", "r²SCAN+rVV10 single point (38 atoms, 108 k-points): 25 s on 16 vCPUs (AMD EPYC).", "Together these used 11 vCPU-minutes."]}}